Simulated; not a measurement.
{"formula": "Li4P2O8·4H2O", "space_group": "P2_1/c", "property": "elastic stiffness", "method": {"name": "r²SCAN, from the stresses under strains of about 1% with the atoms relaxed, at 0 K", "program": "dft", "known_error": "In our tests of r²SCAN on semiconductors and insulators without moments, the bulk modulus was typically 6% from the measured one (167 crystals), and the shear modulus 4%, mostly too high (57)."}, "notes": ["The constants are the independent ones, in Voigt's notation, with x along a and y in the plane of a and b.", "The first three moduli are a polycrystal's, as Hill's means of Reuss's and Voigt's bounds, and they give the sound speeds and the Debye temperature. The hydrostatic bulk modulus is a single crystal's, in the limit of zero pressure. The minimum conductivity is Cahill's estimate of what vibrations alone would carry in the same solid fully disordered, at high temperature, and isn't the crystal's.", "An elastically stable crystal can still have unstable vibrations.", "The remaining notes are on the crystal's structure and ground state.", "The gap in r²SCAN is typically 20 to 30% too narrow, by our tests."], "values": {"bulk_modulus_GPa": 41.3, "shear_modulus_GPa": 21.1, "young_modulus_GPa": 54.2, "poisson_ratio": 0.28, "elastically_stable": true, "elastic_constants_GPa": {"C11": 64.8, "C12": 30.4, "C13": 30.8, "C22": 67.2, "C23": 23.0, "C33": 74.5, "C44": 20.0, "C55": 23.9, "C66": 22.8, "C15": 2.7, "C25": 1.2, "C35": 8.7, "C46": -1.4}, "density_g_per_cm3": 1.98, "hydrostatic_bulk_modulus_GPa": 40.9, "bulk_modulus_bounds_GPa": [40.9, 41.7], "shear_modulus_bounds_GPa": [20.8, 21.5], "universal_anisotropy_index": 0.19, "bulk_over_shear_modulus": 1.95, "young_moduli_along_x_y_z_GPa": [44.8, 51.7, 56.2], "linear_compressibilities_along_x_y_z_per_TPa": [7.69, 8.72, 8.04], "longitudinal_sound_speed_km_per_s": 5.92, "transverse_sound_speed_km_per_s": 3.26, "mean_sound_speed_km_per_s": 3.64, "debye_temperature_K": 514, "minimum_lattice_thermal_conductivity_W_per_m_K": 1.6}, "structure": {"cell": {"a": 7.896, "b": 4.956, "c": 13.375, "beta": 112}, "sites": [["Li", "4e", 0.0069, 0.0561, 0.3222], ["Li", "4e", 0.3821, 0.5722, 0.2481], ["H", "4e", 0.2189, 0.0452, 0.5167], ["H", "4e", 0.2902, 0.4026, 0.4081], ["H", "4e", 0.2928, 0.6211, 0.9419], ["H", "4e", 0.483, 0.4889, 0.4187], ["P", "4e", 0.1831, 0.0499, 0.1503], ["O", "4e", 0.0664, 0.5719, 0.7056], ["O", "4e", 0.0958, 0.5482, 0.523], ["O", "4e", 0.1871, 0.1434, 0.6514], ["O", "4e", 0.2388, 0.0514, 0.4491], ["O", "4e", 0.3581, 0.5535, 0.3944], ["O", "4e", 0.3718, 0.5767, 0.6831]], "relaxed_in": "r²SCAN", "starting_structure": "a calculated one from the Materials Project"}, "ground_state": {"method": "r²SCAN", "program": "dft", "energy_above_hull_meV_per_atom": 62, "magnetic_order": "none"}, "run_times": {"this_property": ["r²SCAN relaxation in a fixed cell for the elastic constants, 9 runs (52 atoms, 36 k-points): from 14 s (2 steps) to 38 s (8 steps) on 16 vCPUs (AMD EPYC), summing to 4.7 min."]}}